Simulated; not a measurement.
{"formula": "KMoO3(IO3)", "space_group": "P2_1/c", "property": "core-level binding energy in X-ray photoemission", "of": {"line": "O 1s"}, "method": {"name": "HSE06 without the valence electrons' spin–orbit coupling, with a core electron taken out of one atom in a supercell of 72 atoms, and the valence electrons relaxed (ΔSCF)", "program": "dft", "known_error": "In our tests without moments, this calculation in HSE06 missed 25 measured lines of B to Ti by 0.45 eV on average, mostly on the low side."}, "notes": ["The hole leaves the supercell charged. The DFT code adds 0.55 eV for its periodic images, with the electrons' permittivity of 3.0 to 4.1 that it gives in r²SCAN.", "Counted from the valence band's top, an energy tells as much of that top as of the atom's charge, and a spectrum that is counted from the Fermi level would lie higher.", "The sites of O are numbered as the structure lists them, and a value without a site is the mean over its atoms.", "The energies are the calculation's own, with no measured line to set their scale. In the supercell, the DFT code's search for a lower state of the electrons was off. Satellites, vibrations and surfaces are left out.", "The remaining notes are on the crystal's structure and ground state.", "In a wide-gap oxide of Ti, V, Nb, Ta, Mo or W, the gap in r²SCAN is typically 0 to 15% below the measured edge of absorption, by our tests."], "values": {"binding_energy_from_the_valence_band_top_eV": 526.86, "binding_energy_from_the_valence_band_top_by_site_eV": {"O1": 526.81, "O2": 527.16, "O3": 526.59, "O4": 526.98, "O5": 526.8, "O6": 526.81}, "counted_from": "the valence band's top"}, "structure": {"cell": {"a": 7.536, "b": 7.497, "c": 10.77, "beta": 112.26}, "sites": [["K", "4e", 0.0847, 0.2302, 0.4259], ["Mo", "4e", 0.4889, 0.4984, 0.2199], ["I", "4e", 0.3092, 0.6756, 0.4552], ["O", "4e", 0.0651, 0.7145, 0.3519], ["O", "4e", 0.2703, 0.5473, 0.589], ["O", "4e", 0.268, 0.5693, 0.1011], ["O", "4e", 0.3487, 0.0259, 0.8678], ["O", "4e", 0.3555, 0.0505, 0.3566], ["O", "4e", 0.4717, 0.2421, 0.6981]], "relaxed_in": "r²SCAN", "starting_structure": "a calculated one from the Materials Project"}, "ground_state": {"method": "r²SCAN", "program": "dft", "energy_above_hull_meV_per_atom": 0, "magnetic_order": "none"}, "notes_on_the_results": {"notes": ["The same calculation in plain r²SCAN gives a mean of 528.14 eV. Part of that difference is the core's own, and alike in all of the element's crystals."]}, "run_times": {"this_property": ["HSE06 single point (36 atoms, 18 k-points): 46 s on 16 vCPUs (AMD EPYC).", "r²SCAN DFPT permittivity and Born charges with their ground state (36 atoms, 3×3×3 k-mesh, further k-points of its own for the field's response): 66 s on 16 vCPUs (AMD EPYC).", "pydefect, image-charge correction: 2 s on 4 vCPUs (AMD EPYC).", "HSE06 ΔSCF core-level binding energy from a ground state and a spin-polarised core-hole run, 6 runs (72 atoms, 9 k-points): 35 to 97 min each on 32 vCPUs, summing to 5.3 h.", "r²SCAN single point (36 atoms, 18 k-points): 10 s on 4 vCPUs (AMD EPYC).", "r²SCAN ΔSCF core-level binding energy from a ground state and a spin-polarised core-hole run, 6 runs (72 atoms, 9 k-points): 2.1 to 4.3 min each on 16 vCPUs, summing to 20 min.", "Together these used 174 vCPU-hours."]}}